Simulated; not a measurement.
{"material": "amorphous SiO₂/largely crystalline HfO₂ with an oxide layer of 75% Nb and 25% B", "family": "dipole layers between amorphous silica and largely crystalline hafnia", "design": {"dopant": "Nb", "codopant": "B", "share": 25}, "added_cations_1e14_per_cm2": {"B": 1.81, "Nb": 5.44}, "method": "Learned potentials made this structure. NEP89 quenched the two films, and PET-MAD relaxed them, and then, with every mass set to 25 u, melted the middle of the stack at 5000 K, held it at 3200 K for 4.5 ps, cooled it to 1400 K in 9 ps and then to 100 K, and relaxed it. r²SCAN at 500 eV (PAW, Γ point, dipole correction) then relaxed it for up to 12 steps, towards 0.12 eV/Å. Atoms tagged 0 stayed where the potentials put them, and those tagged 2 moved as one body. The undoped stacks' and crystalline oxides' values were calculated beforehand in the DFT code, with the same PAW files. A threshold shift is the vacuum step of a blank, which is the same stack with a layer of HfO₂, less this stack's.", "check_against_measurements": "This method missed its check: for six elements, differences between mean shifts were 0.32 V off, where 0.25 was allowed and predicting no change gives 0.44. That supports a large change's direction, and not its size. The other quantities are unchecked. No measured shift was compared for B. No measured shift was compared for Nb.", "limits": "There is no silicon channel, gate metal or fixed charge, and the layer was put at the interface by hand. The potentials have no explicit long-range electrostatics. PET-MAD's energies favour large dipoles more than r²SCAN's do, so it probably exaggerates differences between layers. The slab's free faces can set its gap. The melt's height is fixed by an assumed volume for each oxide, which the added thickness mostly repeats.", "note": "This is one small glass. Its step scatters from glass to glass by 0.6 to 1.2 V, depending on the layer, so only the mean of many is a prediction. A state's shares are as the DFT code divides it among the atoms, and another division would give other shares.", "zero_of_the_shifts": "The blank only adds HfO₂ to HfO₂, which should shift nothing, yet its vacuum step lies 0.26 ± 0.05 V from that of the stack with no layer, for an unknown cause. So the zero of these shifts is unsure by about that much, and those from the blank were mostly more negative than the measured ones. This layer's mean shift is negative from the blank and positive from the stack with no layer, so the calculation doesn't show which way it moves a threshold.", "threshold_shift_of_all_cells_V": {"mean": -0.247, "standard_error": 0.063, "cells": 122, "mean_from_the_stack_with_no_layer": 0.011}, "r2SCAN": {"vacuum_step_hafnia_less_silica_eV": -1.296, "slab_gap_eV": 3.368, "highest_filled_state_shares": {"O": 0.95, "Si": 0.0, "Hf": 0.04, "Nb": 0.0, "B": 0.0}, "lowest_empty_state_shares": {"O": 0.32, "Si": 0.01, "Hf": 0.04, "Nb": 0.63, "B": 0.0}, "threshold_shift_V": 0.03, "largest_force_left_eV_per_angstrom": 0.027, "dopants": {"B": {"effective_coordination_number": 2.93, "oxygen_bond_angstrom": 1.367, "share_of_its_oxygens_on_Si": 0.67, "share_of_its_oxygens_on_Hf": 0.17}, "Nb": {"effective_coordination_number": 4.98, "oxygen_bond_angstrom": 1.947, "share_of_its_oxygens_on_Si": 0.28, "share_of_its_oxygens_on_Hf": 0.52}}, "Si_O_Si_bridges": 42, "oxygens_on_one_Si": 12, "O_O_bonds": 0}, "structure_from_the_learned_potentials": {"cell_angstrom": [10.5, 10.5, 30.0], "elements": "O O Si O O O O O O Si Si O Si Si Si O O O Si O O O Si O O O Si Si O O Si O O O Si O Si O O Si O O O O O Si O Si O Si Si O O Si Si Si O O O O O Si O O O O Si Si O O O O Hf O O Hf Hf O O Hf O O O Hf O O O O O O O O O Hf O O O Hf Hf O O Hf O Hf O O Hf O Hf O Hf O O O Hf O Hf Hf O O O O O Hf Hf O Hf Hf Hf Hf O O O O O O Hf O O O O Hf O O O Nb O O B O Nb O O O O Nb B O Nb O O Nb O Nb O O O O O O", "tags": "01111011100000101111101111100001011011100010001001100011011011101101010121122121111122211211222211222111122221212111122222112112111111221122222211111111111111111111111111", "positions_angstrom": [[4.499, 5.243, 8.294], [1.812, 2.384, 9.98], [5.143, 6.086, 13.652], [7.512, 7.883, 18.86], [4.954, 9.541, 11.853], [5.368, 9.921, 8.124], [1.262, 5.942, 18.575], [0.905, 10.265, 14.18], [2.096, 3.406, 12.35], [0.792, 3.009, 8.944], [7.914, 2.068, 6.67], [8.447, 5.785, 8.803], [2.76, 0.124, 5.93], [0.438, 2.083, 6.159], [9.204, 5.111, 10.076], [2.792, 8.955, 5.516], [1.965, 6.099, 11.836], [0.262, 7.988, 12.665], [0.423, 6.516, 12.016], [9.106, 9.403, 15.365], [2.574, 8.937, 12.554], [0.823, 3.657, 5.775], [5.444, 9.133, 13.345], [5.87, 0.951, 10.122], [10.215, 6.278, 10.586], [7.988, 1.871, 11.097], [1.714, 2.029, 11.563], [3.788, 9.513, 8.317], [1.086, 4.467, 8.225], [6.609, 2.054, 5.665], [2.963, 7.455, 6.347], [5.906, 5.96, 10.475], [4.731, 3.863, 6.04], [5.711, 2.13, 12.537], [4.993, 4.789, 9.8], [4.02, 1.155, 5.511], [2.881, 4.783, 11.958], [1.383, 8.069, 15.119], [7.07, 9.071, 13.517], [8.201, 5.135, 7.346], [9.337, 1.757, 5.917], [6.716, 5.608, 6.777], [0.165, 1.601, 11.84], [8.079, 3.522, 7.374], [2.84, 0.066, 7.549], [6.01, 0.874, 8.539], [8.035, 5.064, 11.212], [5.057, 2.26, 6.197], [9.622, 5.495, 6.576], [9.109, 1.793, 12.278], [6.386, 2.174, 11.049], [3.342, 8.028, 7.824], [1.396, 0.926, 5.469], [5.08, 5.308, 6.764], [3.399, 9.866, 11.486], [9.528, 4.36, 13.841], [7.493, 1.018, 7.86], [2.82, 0.873, 11.801], [5.522, 4.138, 17.258], [1.676, 6.366, 6.364], [3.588, 4.549, 10.534], [8.088, 10.052, 14.328], [9.938, 3.643, 9.806], [4.261, 6.503, 5.966], [3.316, 9.575, 9.894], [10.313, 5.474, 13.061], [0.707, 5.04, 6.713], [1.324, 8.832, 13.594], [0.707, 1.94, 7.741], [3.978, 5.147, 13.064], [5.08, 1.998, 7.81], [4.873, 10.376, 14.225], [9.147, 4.682, 22.992], [5.741, 7.578, 20.61], [9.526, 7.53, 20.26], [3.895, 2.095, 24.097], [7.395, 2.096, 24.099], [4.183, 0.049, 18.594], [5.644, 6.044, 24.472], [0.399, 9.933, 16.113], [2.135, 10.316, 20.895], [7.504, 10.36, 18.885], [6.764, 6.286, 16.841], [9.165, 9.112, 19.018], [0.391, 8.819, 22.716], [9.148, 3.24, 24.521], [3.895, 8.818, 22.713], [2.107, 4.905, 20.837], [5.617, 10.189, 20.771], [3.899, 6.096, 22.514], [7.264, 5.068, 19.134], [2.311, 0.203, 16.668], [7.389, 8.817, 22.714], [9.14, 9.931, 22.999], [7.393, 6.098, 22.514], [9.141, 0.796, 24.471], [2.374, 7.577, 20.565], [0.766, 6.521, 20.481], [5.643, 9.934, 23.002], [7.4, 3.568, 22.705], [2.144, 3.237, 24.515], [0.423, 0.908, 20.394], [5.493, 2.192, 20.7], [5.595, 3.702, 19.334], [9.224, 5.028, 20.801], [0.396, 6.098, 22.512], [5.648, 4.684, 22.99], [5.644, 0.799, 24.478], [0.392, 7.341, 24.102], [9.166, 10.109, 20.859], [3.894, 7.342, 24.102], [3.858, 2.538, 18.738], [9.139, 8.486, 24.526], [5.485, 4.963, 20.914], [8.84, 3.726, 19.27], [0.237, 5.429, 16.207], [7.572, 6.558, 20.396], [0.394, 2.095, 24.096], [2.143, 6.042, 24.468], [3.898, 3.566, 22.704], [2.143, 0.796, 24.469], [0.391, 0.847, 22.512], [0.101, 8.262, 17.455], [7.32, 1.105, 20.427], [7.39, 7.342, 24.103], [7.224, 2.539, 18.956], [2.176, 3.872, 19.049], [2.143, 9.929, 22.997], [5.796, 9.08, 18.926], [4.064, 6.528, 20.418], [8.711, 3.794, 17.05], [0.207, 3.512, 18.565], [1.961, 2.243, 20.229], [2.064, 3.002, 17.023], [3.901, 0.847, 22.514], [2.143, 8.485, 24.524], [3.802, 0.98, 20.355], [0.051, 0.058, 18.632], [7.391, 0.848, 22.515], [0.396, 3.567, 22.702], [5.64, 8.489, 24.531], [2.147, 4.681, 22.99], [9.144, 6.044, 24.47], [5.646, 3.242, 24.517], [7.093, 0.486, 15.286], [0.156, 3.135, 16.536], [3.038, 6.245, 16.425], [5.402, 1.136, 16.557], [6.819, 5.635, 11.468], [8.729, 0.58, 13.269], [3.518, 1.46, 17.029], [0.085, 3.476, 14.71], [6.135, 9.362, 16.883], [6.551, 3.126, 15.019], [6.491, 5.843, 12.773], [7.22, 4.626, 16.09], [6.235, 0.034, 16.323], [5.328, 5.527, 15.147], [4.8, 5.974, 17.1], [3.916, 5.114, 18.847], [4.848, 7.674, 13.738], [1.205, 6.775, 16.747], [10.278, 1.396, 16.373], [5.396, 1.774, 14.439], [4.636, 7.429, 18.34], [8.396, 5.118, 14.719], [9.196, 2.158, 20.499], [5.929, 3.474, 10.152], [3.77, 2.246, 15.159], [8.846, 3.213, 12.975]]}, "structure_after_r2SCAN": {"cell_angstrom": [10.5, 10.5, 30.0], "elements": "O O Si O O O O O O Si Si O Si Si Si O O O Si O O O Si O O O Si Si O O Si O O O Si O Si O O Si O O O O O Si O Si O Si Si O O Si Si Si O O O O O Si O O O O Si Si O O O O Hf O O Hf Hf O O Hf O O O Hf O O O O O O O O O Hf O O O Hf Hf O O Hf O Hf O O Hf O Hf O Hf O O O Hf O Hf Hf O O O O O Hf Hf O Hf Hf Hf Hf O O O O O O Hf O O O O Hf O O O Nb O O B O Nb O O O O Nb B O Nb O O Nb O Nb O O O O O O", "tags": "01111011100000101111101111100001011011100010001001100011011011101101010121122121111122211211222211222111122221212111122222112112111111221122222211111111111111111111111111", "positions_angstrom": [[4.499, 5.243, 8.294], [1.873, 2.438, 9.956], [5.257, 6.157, 13.682], [7.866, 7.977, 18.876], [5.09, 9.563, 11.87], [5.368, 9.921, 8.124], [1.599, 6.053, 18.586], [1.094, 10.25, 14.099], [2.254, 3.405, 12.363], [0.792, 3.009, 8.944], [7.914, 2.068, 6.67], [8.447, 5.785, 8.803], [2.76, 0.124, 5.93], [0.438, 2.083, 6.159], [9.256, 5.14, 10.061], [2.792, 8.955, 5.516], [2.104, 6.074, 11.691], [0.419, 7.911, 12.669], [0.567, 6.479, 11.922], [9.339, 9.448, 15.337], [2.72, 8.912, 12.499], [0.823, 3.657, 5.775], [5.598, 9.182, 13.369], [5.926, 0.985, 10.128], [10.293, 6.312, 10.514], [8.123, 1.87, 11.053], [1.848, 2.056, 11.538], [3.788, 9.513, 8.317], [1.086, 4.467, 8.225], [6.609, 2.054, 5.665], [2.963, 7.455, 6.347], [6.01, 5.983, 10.427], [4.731, 3.863, 6.04], [5.899, 2.223, 12.516], [5.122, 4.788, 9.766], [4.02, 1.155, 5.511], [3.031, 4.788, 11.979], [1.631, 8.081, 15.072], [7.222, 9.061, 13.548], [8.201, 5.135, 7.346], [9.337, 1.757, 5.917], [6.716, 5.608, 6.777], [0.302, 1.63, 11.819], [8.079, 3.522, 7.374], [2.84, 0.066, 7.549], [6.01, 0.874, 8.539], [8.124, 5.103, 11.236], [5.057, 2.26, 6.197], [9.622, 5.495, 6.576], [9.241, 1.772, 12.235], [6.53, 2.212, 11.001], [3.342, 8.028, 7.824], [1.396, 0.926, 5.469], [5.08, 5.308, 6.764], [3.537, 9.882, 11.477], [9.708, 4.325, 13.786], [7.493, 1.018, 7.86], [2.946, 0.888, 11.761], [5.852, 4.233, 17.265], [1.676, 6.366, 6.364], [3.811, 4.468, 10.62], [8.288, 10.042, 14.293], [9.96, 3.652, 9.812], [4.261, 6.503, 5.966], [3.391, 9.571, 9.901], [10.502, 5.34, 12.887], [0.707, 5.04, 6.713], [1.495, 8.789, 13.549], [0.707, 1.94, 7.741], [4.027, 5.254, 13.153], [5.08, 1.998, 7.81], [5.089, 10.462, 14.23], [9.524, 4.782, 23.009], [6.107, 7.672, 20.64], [9.896, 7.63, 20.268], [4.273, 2.195, 24.115], [7.773, 2.196, 24.117], [4.494, 0.142, 18.599], [6.022, 6.144, 24.49], [0.658, 9.988, 16.033], [2.51, 10.426, 20.917], [7.868, 10.464, 18.893], [7.065, 6.382, 16.798], [9.518, 9.212, 19.038], [0.769, 8.919, 22.733], [9.525, 3.34, 24.539], [4.272, 8.918, 22.73], [2.467, 4.99, 20.84], [5.983, 10.292, 20.768], [4.276, 6.196, 22.531], [7.617, 5.177, 19.128], [2.608, 0.264, 16.614], [7.767, 8.917, 22.732], [9.517, 10.031, 23.016], [7.77, 6.198, 22.531], [9.518, 0.896, 24.489], [2.74, 7.663, 20.599], [1.134, 6.616, 20.503], [6.02, 10.034, 23.019], [7.777, 3.668, 22.723], [2.522, 3.337, 24.533], [0.782, 1.001, 20.42], [5.85, 2.294, 20.714], [5.945, 3.791, 19.345], [9.582, 5.128, 20.811], [0.773, 6.198, 22.53], [6.025, 4.784, 23.008], [6.021, 0.899, 24.496], [0.769, 7.441, 24.119], [9.521, 10.209, 20.881], [4.271, 7.442, 24.119], [4.208, 2.636, 18.736], [9.516, 8.586, 24.544], [5.85, 5.056, 20.924], [9.196, 3.829, 19.281], [0.624, 5.441, 16.226], [7.937, 6.651, 20.406], [0.771, 2.195, 24.113], [2.52, 6.142, 24.486], [4.275, 3.666, 22.721], [2.521, 0.896, 24.486], [0.768, 0.947, 22.53], [0.404, 8.354, 17.42], [7.686, 1.204, 20.439], [7.767, 7.442, 24.12], [7.58, 2.643, 18.98], [2.514, 3.964, 19.038], [2.52, 10.029, 23.014], [6.159, 9.172, 18.94], [4.433, 6.614, 20.438], [9.023, 3.874, 17.032], [0.54, 3.636, 18.541], [2.304, 2.339, 20.211], [2.371, 3.032, 17.035], [4.278, 0.947, 22.532], [2.52, 8.585, 24.542], [4.156, 1.084, 20.366], [0.416, 0.138, 18.681], [7.768, 0.948, 22.533], [0.773, 3.667, 22.719], [6.018, 8.589, 24.548], [2.524, 4.781, 23.008], [9.521, 6.144, 24.488], [6.023, 3.342, 24.534], [7.35, 0.549, 15.237], [0.46, 3.199, 16.52], [3.366, 6.412, 16.459], [5.702, 1.218, 16.558], [6.904, 5.684, 11.444], [8.9, 0.499, 13.16], [3.814, 1.505, 17.045], [0.286, 3.513, 14.696], [6.466, 9.458, 16.9], [6.833, 3.192, 15.034], [6.551, 5.921, 12.736], [7.517, 4.692, 16.083], [6.53, 0.124, 16.316], [5.57, 5.585, 15.154], [5.128, 6.07, 17.113], [4.259, 5.212, 18.855], [4.966, 7.749, 13.804], [1.52, 6.85, 16.752], [10.579, 1.444, 16.385], [5.668, 1.852, 14.429], [5.006, 7.515, 18.372], [8.646, 5.176, 14.664], [9.564, 2.266, 20.504], [6.123, 3.5, 10.059], [4.063, 2.334, 15.179], [8.96, 3.144, 13.023]]}, "run_times": ["melt and quench of 2 cells with the learned potential PET-MAD, 64 runs (170 atoms): 2,084 to 5,626 s each on 4 vCPUs (AMD EPYC, Intel Xeon).", "r²SCAN relaxation, 126 runs (170 atoms): 123 to 1,141 s each on 16 vCPUs (AMD EPYC, Intel Xeon).", "HSE06 single point, 4 runs (170 atoms): 560 to 1,243 s each on 16 vCPUs (Intel Xeon)."]}